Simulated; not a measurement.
{"formula": "MnZr2TiS6", "space_group": "R3", "property": "Bader charges", "method": {"name": "r²SCAN, with Bader's analysis of the density", "program": "our DFT code", "known_error": "In our tests on over 100 crystals, our DFT code's and VASP's mean charges of an element differed by 0.01 e in the median, and by about 0.3 e at most, in perchlorates, where our DFT code's match a calculation with all the electrons."}, "notes": ["A Bader charge is not an oxidation state: in a salt it's usually smaller, and in an alloy it also counts how the atoms share the space.", "Our own script averages the atoms' charges, and gives any maximum of the density on a bond between two like atoms of a non-metal or metalloid to those atoms.", "Electrons between the atoms, as in an electride, count as an atom's unless the density has a maximum there.", "The remaining notes are on the crystal's structure and ground state.", "Without a U, r²SCAN can turn an insulating sulfide or selenide with moments into a metal, as r²SCAN did GaV₄S₈ in our tests, though most such metals had no gap in HSE06 either.", "r²SCAN can give a metal moments that are too large, or that the real one lacks, and can choose the wrong order."], "caution": "The crystal's structure or ground state is in some doubt; see the notes after the results.", "values": {"mean_charges_e": {"Mn": 1.26, "Zr": 2.14, "Ti": 1.65, "S": -1.2}, "mean_basin_volumes_Å3": {"Mn": 11.3, "Zr": 12.7, "Ti": 10.2, "S": 25.9}}, "structure": {"cell": {"a": 6.316, "c": 17.599}, "sites": [["Mn", "3a", 0, 0, 0], ["Zr", "3a", 0, 0, 0.1832], ["Zr", "3a", 0, 0, 0.6861], ["Ti", "3a", 0, 0, 0.5071], ["S", "9b", 0.015, 0.3498, 0.2606], ["S", "9b", 0.0108, 0.682, 0.0946]], "relaxed_in": "r²SCAN", "starting_structure": "a calculated one from the Alexandria database"}, "ground_state": {"method": "r²SCAN", "program": "our DFT code", "energy_above_hull_meV_per_atom": 77, "magnetic_order": "ferrimagnetic", "kind_of_order_is_decided_in_this_method": false}, "notes_on_the_results": {"notes": ["The remaining notes are on the crystal's structure and ground state.", "The magnetic order is undecided, since the states that were compared may fill their orbitals differently.", "A distortion to a lower symmetry strains the crystal by up to 0.3% and shifts atoms by up to 0.05 Å, which is averaged out in the structure that is given."]}, "run_times": {"this_property": ["Our DFT code, r²SCAN single point with Bader charges (10 atoms, 448 k-points, spin-polarised): 67 s on 16 vCPUs (AMD EPYC)."]}}